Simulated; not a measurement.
{"formula": "C11H8Cl2N2OZn", "space_group": "C2/c", "property": "Seebeck coefficient against doping and temperature", "of": {"carriers": "holes"}, "method": {"name": "Boltzmann equation at a constant relaxation time, on r²SCAN's bands with spin–orbit coupling and without rVV10", "program": "The DFT code and BoltzTraP2 26.3.1", "known_error": "In our only tests with gaps over 1 eV in r²SCAN, on three oxides and TiCoSb, whose gaps reach 2.2 eV, it fell short of all 14 measured coefficients, typically by a third. Our checks add no k-points between the lines that a note describes, so a value can occasionally be off by several times what they show, above all where many bands cross near an edge, as in a supercell."}, "notes": ["Each mass is that of one parabolic band with as many holes and the same conductivity or Seebeck coefficient.", "The values without an axis are for grains of all orientations side by side. In so low a symmetry the axes are the conductivity's principal ones, which are found anew at each doping and temperature.", "While one sign of carrier conducts, the coefficient depends on how the relaxation time changes with energy, and not on its length. The second set of values has scattering in proportion to the density of states, which in doped crystals missed measurements by more, nearly always falling short, and sometimes had the wrong sign.", "The highest power factor is sought among the dopings of 10¹⁷ to 10²¹ per cm³ that give the coefficient the carriers' own sign, and leave the Fermi level within 0.5 eV of the gap.", "Doping only moves the Fermi level in the static crystal's bands, which is crude at 10²¹ per cm³. Phonon drag and polarons are left out, and whether the crystal can be so doped or so heated isn't calculated.", "The remaining notes are on the crystal's structure and ground state.", "The gap in r²SCAN+rVV10 is typically 20 to 30% too narrow, by our tests."], "values": {"net_doping_per_cm3": [1e+18, 1e+19, 1e+20, 1e+21], "seebeck_coefficient_microvolt_per_K": {"300 K": [646, 447, 252, 63], "600 K": [697, 498, 300, 95], "900 K": [724, 525, 326, 122]}, "seebeck_coefficient_with_scattering_by_density_of_states_microvolt_per_K": {"300 K": [599, 401, 208, 45], "600 K": [671, 472, 274, 75], "900 K": [703, 505, 306, 101]}, "seebeck_coefficient_by_axis_microvolt_per_K": {"best conducting": {"300 K": [660, 462, 267, 78], "600 K": [708, 510, 311, 105], "900 K": [730, 532, 333, 127]}, "second": {"300 K": [624, 426, 229, 28], "600 K": [674, 475, 276, 68], "900 K": [704, 506, 307, 101]}, "third": {"300 K": [627, 428, 231, 28], "600 K": [676, 478, 279, 72], "900 K": [722, 523, 325, 132]}}, "conductivity_over_relaxation_time_1e18_per_ohm_m_s": {"300 K": [0.0063, 0.063, 0.6, 4.2], "600 K": [0.0037, 0.037, 0.36, 2.6], "900 K": [0.0024, 0.024, 0.23, 1.8]}, "conductivity_over_relaxation_time_by_axis_1e18_per_ohm_m_s": {"best conducting": {"300 K": [0.011, 0.11, 1.1, 8.7], "600 K": [0.0073, 0.073, 0.71, 5.6], "900 K": [0.0048, 0.048, 0.47, 3.8]}, "second": {"300 K": [0.0057, 0.056, 0.53, 2.8], "600 K": [0.0028, 0.028, 0.26, 1.7], "900 K": [0.0016, 0.016, 0.15, 1.1]}, "third": {"300 K": [0.0022, 0.022, 0.21, 1.1], "600 K": [0.0011, 0.011, 0.1, 0.66], "900 K": [0.00065, 0.0064, 0.062, 0.45]}}, "fermi_level_below_the_valence_band_top_eV": {"300 K": [-0.14, -0.08, -0.01, 0.08], "600 K": [-0.33, -0.22, -0.09, 0.05], "900 K": [-0.55, -0.37, -0.19, 0.01]}, "conductivity_mass_in_electron_masses": {"300 K": [4.5, 4.5, 4.7, 6.7], "600 K": [7.5, 7.6, 7.8, 11], "900 K": [12, 12, 12, 16]}, "seebeck_mass_in_electron_masses": {"300 K": [3.3, 3.2, 3.2, 2.1], "600 K": [2.4, 2.4, 2.4, 1.7], "900 K": [2.0, 2.0, 1.9, 1.5]}, "highest_power_factor_over_relaxation_time_1e10_W_per_m_K2_s": {"300 K": 4.4, "600 K": 4.2, "900 K": 3.5}, "doping_at_that_power_factor_per_cm3": {"300 K": 2e+20, "600 K": 3e+20, "900 K": 4e+20}, "seebeck_coefficient_at_that_power_factor_microvolt_per_K": {"300 K": 182, "600 K": 199, "900 K": 202}, "gap_of_these_bands_eV": 3.01}, "structure": {"cell": {"a": 9.552, "b": 15.36, "c": 7.836, "beta": 92.56}, "sites": [["N", "8f", 0.1002, 0.2081, 0.1022], ["H", "8f", 0.067, 0.2016, 0.5738], ["H", "8f", 0.1172, 0.4222, 0.8694], ["H", "8f", 0.2288, 0.2955, 0.7283], ["H", "8f", 0.2524, 0.0069, 0.884], ["Zn", "4e", 0, 0.296, 0.25], ["C", "4e", 0, 0.9473, 0.25], ["C", "8f", 0.0332, 0.1729, 0.965], ["C", "8f", 0.0849, 0.1002, 0.8836], ["C", "8f", 0.212, 0.0645, 0.9442], ["C", "8f", 0.2227, 0.1741, 0.159], ["C", "8f", 0.2169, 0.3969, 0.9182], ["O", "4e", 0, 0.0266, 0.25], ["Cl", "8f", 0.1498, 0.3658, 0.4244]], "relaxed_in": "r²SCAN+rVV10", "starting_structure": "a measured one from the Crystallography Open Database"}, "ground_state": {"method": "r²SCAN+rVV10", "program": "dft", "energy_above_hull_meV_per_atom": 247, "magnetic_order": "none"}, "notes_on_the_results": {"notes": ["The bands have a gap of 3.01 eV, against a gap of 3.01 eV without spin–orbit coupling.", "Within 0.3 eV of their top, the valence bands have maxima at Γ (one valley) and at the zone-boundary point k = (0, 1, 0) (one valley, 0.19 eV lower). Here k is in the reciprocal axes of the conventional cell. Valleys with a barrier of under 15 meV between them count as one. Where two bands cross, the interpolation can make the crossing look like a valley.", "The sums count the calculated bands' states within 1.2 eV of the band edges, with BoltzTraP2's limit on the Fermi function's argument (fd._FD_XMAX) set to 60. For the second set, our script finds the mean squared velocity at each energy in bins of 0.005 meV, on up to eight randomly shifted k-meshes.", "BoltzTraP2 interpolated the bands from 511 k-points that symmetry leaves distinct, and misses further points near the edges by about 1 meV. The crystal's lattice planes lie up to 8.1 Å apart, so each k-point near a band edge was put on a line of 16 across the zone, at right angles to those planes. As a check, the sums were repeated with lines of half as many, with other random shifts. That changes the given tables of Seebeck coefficients and conductivities by 1% or less, with a coefficient's size taken as at least 86 μV/K and at most 500.", "The remaining notes are on the crystal's structure and ground state.", "Its volume ends 6% smaller than in the measured structure from which it began. The calculation leaves out thermal and zero-point expansion."]}, "run_times": {"this_property": ["r²SCAN single point, 2 runs (50 atoms): 9 s (3×3×3 k-mesh) and 14 s (72 k-points) on 16 vCPUs (AMD EPYC).", "r²SCAN single point with band energies, 2 runs (50 atoms, 3×3×3 k-mesh): 10 s (bands at 5 k-points) and 26 s (bands at 60 k-points) on 16 vCPUs (AMD EPYC).", "r²SCAN+SOC single point with band energies, 2 runs (50 atoms, 3×3×3 k-mesh): 23 s (bands at 24 k-points) and 61 s (bands at 33 k-points) on 16 vCPUs.", "r²SCAN+SOC single point with band energies, 3 runs (50 atoms, 3×3×3 k-mesh, bands at 160 k-points): 3.0 to 4.0 min each on 16 vCPUs (Intel Xeon), summing to 11 min.", "BoltzTraP2, band interpolation and Boltzmann transport, 2 runs (50 atoms, 20 bands): 11 s (239 irreducible k-points) and 13 s (511 irreducible k-points) on 4 vCPUs (AMD EPYC).", "BoltzTraP2, band interpolation and search for valleys (50 atoms, 20 bands, 37 irreducible k-points): 3 s on 4 vCPUs (AMD EPYC).", "Together these used 3.6 vCPU-hours."]}}